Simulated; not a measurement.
{"formula": "Cs2UO4", "space_group": "I4/mmm", "property": "phonon spectrum", "method": {"name": "harmonic phonons by finite displacements in r²SCAN", "program": "The DFT code for the forces and phonopy 4.13 for the interpolation, with our own scripts for the force constants and sums", "known_error": "In our tests of r²SCAN on insulators without moments, the highest optical frequency at Γ, without any longitudinal shift, was typically 1.3% from the measured one (91 crystals) and the entropy at 298 K 1.2% (62), with nine in ten within about 6 and 4%, but one soft polar mode was 30% too low."}, "notes": ["The force constants are from frozen waves at 10 distinct wavevectors, on a superlattice that is at least 12 Å across.", "The LO–TO splitting is from Born charges and ε∞ found by perturbation theory with r²SCAN.", "The optical frequencies at Γ are without the shift of the longitudinal modes.", "The sums over the modes are given whether or not the crystal survives to each temperature, and leave out anharmonicity and thermal expansion.", "An instability between the calculated wavevectors could be missed, as could a weak one to a uniform strain.", "The Debye temperature is that of a Debye spectrum with the same mean frequency, and can lie far from the usual one, which rests on the sound waves.", "The dispersion's lines are in the reciprocal axes of the conventional cell, and run from Γ up to the wave that doubles the primitive cell. A point with * is interpolated, which is least sure for the lowest branches, and can make a real mode imaginary. At ζ = 0 the longitudinal modes have their shift for that direction.", "Wavevectors q are in the reciprocal axes of the conventional cell.", "The vibrations are calculated without spin–orbit coupling, which can shift them with such heavy atoms.", "The remaining notes are on the crystal's structure and ground state.", "Where empty 5f levels set the gap, that in r²SCAN can be far narrower than a hybrid functional's, and we haven't tested it against measurement.", "With spin–orbit coupling a gap in r²SCAN is usually too narrow, so it needn't be nearer the real one than the gap without."], "structure": {"cell": {"a": 4.404, "c": 14.974}, "sites": [["Cs", "4e", 0, 0, 0.3445], ["U", "2a", 0, 0, 0], ["O", "4c", 0, 0.5, 0], ["O", "4e", 0, 0, 0.1284]], "relaxed_in": "r²SCAN", "starting_structure": "a calculated one from the Materials Project"}, "values": {"has_imaginary_modes": false, "highest_frequency_cm-1": 757, "optical_frequencies_at_gamma_cm-1": [67, 67, 85, 85, 85, 88, 214, 214, 230, 230, 253, 254, 254, 300, 385, 385, 666, 667], "highest_longitudinal_frequency_at_gamma_cm-1": 757, "frequencies_at_zone_boundary_cm-1": {"q = (0, 0, 1)": [20, 20, 44, 61, 61, 84, 87, 87, 101, 215, 215, 230, 230, 253, 254, 254, 300, 385, 385, 678, 748], "q = (1/2, 0, 1/2)": [58, 64, 64, 66, 68, 81, 82, 103, 131, 158, 220, 234, 235, 258, 271, 326, 342, 386, 449, 655, 725], "q = (1/2, 1/2, 0)": [64, 65, 69, 73, 74, 77, 109, 116, 122, 125, 169, 171, 172, 281, 281, 315, 317, 317, 479, 657, 757]}, "dispersion_cm-1": {"(ζ, 0, 0)": {"ζ = 0": [0, 0, 0, 67, 67, 85, 85, 88, 89, 214, 217, 230, 230, 253, 254, 292, 300, 385, 593, 666, 667], "ζ = 1/4*": [32, 43, 64, 64, 67, 74, 83, 96, 129, 176, 218, 225, 232, 255, 270, 307, 324, 384, 520, 655, 707], "ζ = 1/2": [58, 64, 64, 65, 71, 81, 82, 103, 131, 158, 220, 234, 235, 258, 271, 325, 343, 386, 450, 655, 725], "ζ = 3/4*": [39, 48, 55, 62, 80, 80, 84, 92, 125, 177, 217, 226, 232, 256, 270, 299, 325, 384, 430, 698, 710], "ζ = 1": [20, 20, 44, 61, 61, 84, 87, 87, 101, 215, 215, 230, 230, 253, 254, 254, 300, 385, 385, 678, 748]}, "(ζ, ζ, 0)": {"ζ = 0": [0, 0, 0, 67, 67, 85, 85, 88, 89, 214, 217, 230, 230, 253, 254, 292, 300, 385, 593, 666, 667], "ζ = 1/8*": [21, 34, 52, 64, 69, 75, 92, 96, 105, 202, 205, 217, 230, 255, 276, 300, 311, 368, 554, 660, 696], "ζ = 1/4": [49, 52, 63, 68, 73, 78, 92, 121, 137, 166, 182, 190, 257, 257, 299, 311, 316, 322, 508, 652, 728], "ζ = 3/8*": [60, 66, 68, 69, 76, 81, 93, 124, 136, 155, 164, 167, 218, 276, 281, 312, 314, 321, 485, 653, 749], "ζ = 1/2": [64, 65, 69, 73, 74, 77, 109, 116, 122, 125, 169, 171, 172, 281, 281, 315, 317, 317, 479, 657, 757]}, "(0, 0, ζ)": {"ζ = 0": [0, 0, 0, 67, 67, 85, 85, 85, 112, 214, 214, 230, 230, 253, 254, 254, 304, 385, 385, 667, 757], "ζ = 1/4*": [7, 7, 16, 66, 66, 85, 85, 85, 111, 214, 214, 230, 230, 253, 254, 254, 304, 385, 385, 668, 756], "ζ = 1/2": [14, 14, 30, 64, 64, 85, 86, 86, 107, 215, 215, 230, 230, 253, 254, 254, 302, 385, 385, 672, 753], "ζ = 3/4*": [18, 18, 40, 62, 62, 84, 87, 87, 103, 215, 215, 230, 230, 253, 254, 254, 301, 385, 385, 676, 750], "ζ = 1": [20, 20, 44, 61, 61, 84, 87, 87, 101, 215, 215, 230, 230, 253, 254, 254, 300, 385, 385, 678, 748]}}, "density_of_states": {"bin_width_cm-1": 40, "percent_of_modes": [2, 26, 10, 8, 6, 8, 9, 10, 5, 2, 0, 3, 1, 0, 0, 0, 4, 2, 3]}, "mean_frequency_cm-1": 234, "mean_frequency_by_element_cm-1": {"Cs": 71, "U": 161, "O": 333}, "debye_temperature_of_the_mean_frequency_K": 448, "widest_gap_cm-1": 57, "branch_groups": [{"branches": 19, "range_cm-1": [0, 593], "kinetic_energy_percent": {"O": 53, "Cs": 32, "U": 15}}, {"branches": 2, "range_cm-1": [650, 757], "kinetic_energy_percent": {"O": 93}}], "zero_point_energy_meV_per_atom": 43.4, "vibrational_free_energy_meV_per_atom": {"50 K": 43, "100 K": 38, "200 K": 19, "298 K": -9, "600 K": -136, "1000 K": -363}, "vibrational_entropy_J_per_K_mol_atoms": {"50 K": 4.8, "100 K": 12.1, "200 K": 23.6, "298 K": 31.8, "600 K": 47.9, "1000 K": 60.3}, "isochoric_heat_capacity_J_per_K_mol_atoms": {"50 K": 7.7, "100 K": 13.6, "200 K": 19.3, "298 K": 21.7, "600 K": 24.0, "1000 K": 24.6}, "isochoric_specific_heat_at_298_K_J_per_g_K": 0.267, "mean_on_site_force_constant_N_per_m": {"Cs": 43, "U": 623, "O": 136}, "rms_displacement_along_one_axis_at_298_K_Å": {"Cs": 0.118, "U": 0.073, "O": 0.114}, "rms_displacement_along_one_axis_at_0_K_Å": {"Cs": 0.044, "U": 0.027, "O": 0.066}, "rms_displacement_by_axis_at_298_K_Å": {"Cs": {"c": 0.119, "perpendicular to c": 0.118}, "U": {"c": 0.089, "perpendicular to c": 0.064}, "O": {"c": 0.117, "perpendicular to c": 0.113}}}, "measured": ["Measured: heat capacity 36.31 cal/(mol K), or 21.7 J/(K·mol of atoms) (298 K).", "Measured: heat capacity 152.7 J/(mol K), or 21.82 J/(K·mol of atoms) (298.15 K, calorimetry).", "Measured: heat capacity 152.7 J/(mol K) (298.15 K, calorimetry).", "Measured: standard entropy 219.7 J/(mol K) (298.15 K, low-temperature calorimetry).", "Measured: standard entropy 219.7 J/(mol K), or 31.38 J/(K·mol of atoms) (298.15 K, low-temperature calorimetry)."], "ground_state": {"method": "r²SCAN", "program": "dft", "energy_above_hull_meV_per_atom": 0, "magnetic_order": "none"}, "notes_on_the_results": {"notes": ["The zone's boundary is listed only where a wave doubles the cell. The softest mode there has 47% of its kinetic energy on U, 41% on Cs and 12% on O, and moves the atoms mostly perpendicular to c."]}, "run_times": {"this_property": ["r²SCAN single point, 9 runs (7 atoms, 256 k-points): 17 to 84 s each on 4 vCPUs (AMD EPYC), summing to 9.4 min.", "r²SCAN single point, 40 runs: from 32 s (14 atoms, 128 k-points) to 2.0 min (28 atoms, 64 k-points) on 16 vCPUs (AMD EPYC), summing to 45 min.", "r²SCAN DFPT permittivity and Born charges with their ground state (7 atoms, 100 k-points, 240-point k-mesh for the field's response in a reduced basis, 480-point k-mesh for the sum of the electric susceptibility): 3.5 min on 4 vCPUs (AMD EPYC).", "phonopy, phonon spectrum and thermal properties from given force constants (7 atoms): 3 s on 4 vCPUs (Intel Xeon).", "phonopy, phonon density of states from given force constants (7 atoms): 2 s on 4 vCPUs (Intel Xeon).", "phonopy, phonon dispersion from given force constants (7 atoms): 1 s on 4 vCPUs (Intel Xeon).", "Together these used 13 vCPU-hours."]}}